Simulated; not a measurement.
{"formula": "La2CuO4", "space_group": "I4/mmm", "property": "electronic permittivity and Born charges", "method": {"name": "HSE06 perturbation theory, with the ions held, on the structure from r²SCAN, in its magnetic order and averaged over that order's domains", "program": "dft", "known_error": "In our tests of HSE06 on 15 magnetic insulators, beside four in which it gave no value or didn't finish, the electronic permittivity was typically 6% from the measured one, and no crystal's mean error was much over 10%, except in two compounds of Eu, whose values were 20 and 51% too high."}, "notes": ["The indices and the reflectance, at normal incidence, hold well below the gap and above the vibrations, and the polarisability is by Clausius and Mossotti's relation. A single permittivity is a mean over directions, and the single index and the reflectance follow from the mean electronic permittivity. The principal indices are listed lowest first, and the birefringence is their spread.", "Tensors have x along a and y in the plane of a and b, and a Born tensor is that of the atom at its site's listed position, with a row for each direction of the field. An element's sites are numbered in the structure's order.", "The structure's stability wasn't tested in HSE06.", "The remaining notes are on the crystal's structure and ground state.", "A measured crystal that otherwise matches it is reported with a distortion to a lower symmetry, which the calculated one lacks.", "r²SCAN can choose the wrong magnetic order, or give one to a crystal that really has none."], "caution": "Some of these results are doubtful; see the notes after them.", "structure": {"cell": {"a": 3.778, "c": 13.206}, "sites": [["La", "4e", 0, 0, 0.3613], ["Cu", "2a", 0, 0, 0], ["O", "4c", 0, 0.5, 0], ["O", "4e", 0, 0, 0.1849]], "relaxed_in": "r²SCAN", "starting_structure": "a calculated one from the Materials Project"}, "values": {"electronic_permittivity": 4.8, "refractive_index": 2.19, "principal_refractive_indices": [2.184, 2.195, 2.195], "birefringence": 0.011, "reflectance_below_the_gap": 0.139, "electronic_polarisability_Å3_per_formula_unit": 12.6, "electronic_permittivity_tensor": [[4.82, 0, 0], [0, 4.82, 0], [0, 0, 4.77]], "born_charges_e": [{"site": "La", "mean": 4.12, "tensor": [[3.78, 0, 0], [0, 3.78, 0], [0, 0, 4.82]]}, {"site": "Cu", "mean": 1.92, "tensor": [[2.1, 0, 0], [0, 2.1, 0], [0, 0, 1.55]]}, {"site": "O1", "mean": -2.39, "tensor": [[-2.21, 0, 0], [0, -2.58, 0], [0, 0, -2.39]]}, {"site": "O2", "mean": -2.69, "tensor": [[-2.43, 0, 0], [0, -2.43, 0], [0, 0, -3.21]]}]}, "measured": ["Measured on La2CuO4 (Cmce): electronic permittivity 5."], "ground_state": {"method": "r²SCAN", "program": "dft", "energy_above_hull_meV_per_atom": 29, "magnetic_order": "antiferromagnetic"}, "notes_on_the_results": {"notes": ["Where the gap without exact exchange is narrow or closed, as it is here, HSE06's electronic permittivity can be far off.", "The remaining notes are on the crystal's structure and ground state.", "The crystal lies 29 meV per atom above another structure of this formula, one from the Materials Project in space group I4/mmm too but with its atoms arranged differently.", "Without a U, the gap in r²SCAN of a compound with moments on an open d shell can be several times too narrow."]}, "run_times": {"this_property": ["HSE06 single point (14 atoms, 48 k-points, spin-polarised): 3.8 min on 16 vCPUs (AMD EPYC).", "HSE06 DFPT permittivity and Born charges with their ground state (14 atoms, 48 k-points, spin-polarised): 17 min on 16 vCPUs (Intel Xeon).", "Together these used 5.5 vCPU-hours."]}}